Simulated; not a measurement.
{"series": "The stacking fault on (0 0 0 1), with a shift of 1/6[2 -1 -1 0] in C40 crystals", "what_changes": "the crystal", "about": "These values are gathered from the members' own records, and the series may have further members that aren't given here. A pair of members is compared in the methods that have both. The methods disagree on it if two put it in opposite orders, each by more than any stated margin, and it's otherwise too close to tell if one is within that margin. Signs are counted likewise. A percentage is null where the mean size is within the margin. Agreement between methods doesn't show that they're right.", "quantities": [{"quantity": "the fault's energy, in mJ/m²", "methods_and_checks": ["r²SCAN relaxed a member in the DFT code, with plane waves and PAW, and any other functional is a single point on that structure, scaled to its own volume but for HSE06 and TASK. This method missed its check against measurements. On 15 faults in eight ordered metals the median error was 41% (57 mJ/m²), 13 were too high, seven of them twofold or more, and only 52 of 75 pairs were in the right order."], "members": [{"member": "TiSi2", "r2SCAN": 565.0, "PBEsol": 535.0, "RPBE": 508.0, "LDA": 545.0}, {"member": "VSi2", "r2SCAN": 341.0, "PBEsol": 330.0, "RPBE": 321.0, "LDA": 342.0}, {"member": "NbSi2", "r2SCAN": 424.0, "PBEsol": 404.0, "RPBE": 384.0, "LDA": 417.0}, {"member": "TaSi2", "r2SCAN": 368.0, "PBEsol": 347.0, "RPBE": 327.0, "LDA": 364.0}], "agreement": {"margin": 2.0, "all methods": {"on_each_member's_sign": {"agree": 4, "disagree": 0}, "on_each_pair's_order": {"agree": 6, "disagree": 0}}, "PBEsol against r2SCAN": {"on_each_member's_sign": {"agree": 4, "disagree": 0}, "on_each_pair's_order": {"agree": 6, "disagree": 0}, "mean_difference": -20.5, "mean_absolute_difference_as_percent_of_the_mean_size": 4.8, "mean_absolute_difference_in_changes_between_members_as_percent_of_their_mean_size": 8.0}, "RPBE against r2SCAN": {"on_each_member's_sign": {"agree": 4, "disagree": 0}, "on_each_pair's_order": {"agree": 6, "disagree": 0}, "mean_difference": -39.5, "mean_absolute_difference_as_percent_of_the_mean_size": 9.3, "mean_absolute_difference_in_changes_between_members_as_percent_of_their_mean_size": 15.4}, "LDA against r2SCAN": {"on_each_member's_sign": {"agree": 4, "disagree": 0}, "on_each_pair's_order": {"agree": 6, "disagree": 0}, "mean_difference": -7.5, "mean_absolute_difference_as_percent_of_the_mean_size": 1.9, "mean_absolute_difference_in_changes_between_members_as_percent_of_their_mean_size": 9.1}}}]}